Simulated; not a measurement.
{"formula": "MgZnSeS", "space_group": "R3m", "property": "electronic permittivity and Born charges", "method": {"name": "HSE06 perturbation theory, with the ions held, on the structure from r²SCAN", "program": "dft", "known_error": "In our tests of HSE06 on 19 crystals without moments, the electronic permittivity was typically 2% from the measured one, and at worst 35% too low."}, "notes": ["Those differ slightly, which adds to the error of any difference between the runs, and can by itself fail a check.", "The indices and the reflectance, at normal incidence, hold well below the gap and above the vibrations, and the polarisability is by Clausius and Mossotti's relation. A single permittivity is a mean over directions, and the single index and the reflectance follow from the mean electronic permittivity. The principal indices are listed lowest first, and the birefringence is their spread.", "Tensors have x along a and y in the plane of a and b, and a Born tensor is that of the atom at its site's listed position, with a row for each direction of the field.", "The structure's stability wasn't tested in HSE06.", "The remaining notes are on the crystal's structure and ground state.", "The gap in r²SCAN is typically 20 to 30% too narrow, by our tests."], "caution": "Some of these results are doubtful; see the notes after them.", "structure": {"cell": {"a": 4.011, "c": 19.619}, "sites": [["Mg", "3a", 0, 0, 0], ["Zn", "3a", 0, 0, 0.4923], ["Se", "3a", 0, 0, 0.8683], ["S", "3a", 0, 0, 0.3731]], "relaxed_in": "r²SCAN", "starting_structure": "a calculated one from the Alexandria database"}, "values": {"electronic_permittivity": 4.79, "refractive_index": 2.19, "principal_refractive_indices": [2.15, 2.207, 2.207], "birefringence": 0.057, "reflectance_below_the_gap": 0.139, "electronic_polarisability_Å3_per_formula_unit": 12.1, "electronic_permittivity_tensor": [[4.87, 0, 0], [0, 4.87, 0], [0, 0, 4.62]], "born_charges_e": [{"site": "Mg", "mean": 1.96, "tensor": [[1.87, 0, 0], [0, 1.87, 0], [0, 0, 2.15]]}, {"site": "Zn", "mean": 1.99, "tensor": [[2.1, 0, 0], [0, 2.1, 0], [0, 0, 1.77]]}, {"site": "Se", "mean": -1.97, "tensor": [[-2.1, 0, 0], [0, -2.1, 0], [0, 0, -1.71]]}, {"site": "S", "mean": -1.98, "tensor": [[-1.87, 0, 0], [0, -1.87, 0], [0, 0, -2.21]]}]}, "ground_state": {"method": "r²SCAN", "program": "dft", "energy_above_hull_meV_per_atom": 26, "magnetic_order": "none"}, "notes_on_the_results": {"notes": ["The field's k-mesh was a little too coarse. So HSE06's response is corrected by two thirds of the change that r²SCAN shows from that mesh to a converged one, since HSE06's electronic permittivity changed by about that share in our tests. Uncorrected, the mean electronic permittivity is 4.77."]}, "run_times": {"this_property": ["HSE06 single point (4 atoms, 49 k-points): 6 s on 16 vCPUs (AMD EPYC).", "HSE06 DFPT permittivity and Born charges with their ground state, 2 runs (4 atoms): 86 s (49 k-points) and 3.1 min (196 k-points) on 16 vCPUs (AMD EPYC).", "r²SCAN DFPT permittivity and Born charges with their ground state (4 atoms, 196 k-points): 34 s on 4 vCPUs (AMD EPYC).", "r²SCAN DFPT permittivity and Born charges with their ground state (4 atoms, 196 k-points, 196-point k-mesh for the density and further k-points of its own for the field's response): 22 s on 4 vCPUs (AMD EPYC).", "Together these used 78 vCPU-minutes."]}}